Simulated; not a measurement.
{"formula": "Ho", "space_group": "P6_3/mmc", "property": "the elastic constants, and the bulk, shear and Young's moduli, in a hybrid", "method": {"name": "small strains in a hybrid, starting from the crystal as relaxed in HSEsol", "program": "dft", "run_in": "HSEsol", "as_run": ["There are no reliable elastic constants in HSEsol. The change in r²SCAN's energies between the two k-meshes doesn't fit a stress that is linear in the strain, so it can't correct for the coarse k-mesh."], "in_general": "The crystal is strained slightly along each independent direction, in the hybrid that relaxed it and its own magnetic order. Each cell's atoms are relaxed on a coarse k-mesh, and r²SCAN's change of stress on a fine one corrects for that, except in a magnetic or correlated insulator, or where a strain nearly closes r²SCAN's gap. The moduli are Hill's means at 0 K. The DFT code relaxes the crystal and each strained cell's atoms, and gives the stresses. Our own scripts combine them and fit the constants.", "caveats": ["Those differ slightly, which adds to the error of any difference between the runs, and can by itself fail a check.", "Our PAW files hold the 4f electrons of Ho in the core, as those of a trivalent ion, so its 4f moments and levels are left out unless a method treats that shell by name."]}, "caution": "Some of these results are doubtful; see the notes after them.", "structure": {"cell": {"a": 3.554, "c": 5.671}, "sites": [["Ho", "2c", "1/3", "2/3", 0.25]], "relaxed_in": "HSEsol", "starting_structure": "a measured one from the Crystallography Open Database"}, "values": {"bulk_modulus_in_GPa": null, "shear_modulus_in_GPa": null, "Young's_modulus_in_GPa": null}, "notes_on_the_results": {"notes": ["There are no reliable elastic constants in HSEsol. The change in r²SCAN's energies between the two k-meshes doesn't fit a stress that is linear in the strain, so it can't correct for the coarse k-mesh.", "A linear fit to the stresses all the same gives, in GPa, C₁₁ = 92.0, C₁₂ = 30.5, C₁₃ = 16.1, C₃₃ = 95.6, C₄₄ = 33.2 (atoms relaxed under strains of about 2%, x along a and y in the plane of a and b). Hill's mean of those gives a bulk modulus of 45.0 GPa and a shear modulus of 33.7 GPa. These numbers may be far off, and don't count as results."]}, "run_times": {"this_calculation": ["r²SCAN relaxation in a fixed cell for the elastic constants, 5 runs (2 atoms, 7,935 k-points, spin-polarised): from 17 s (1 step) to 2.1 min (3 steps) on 16 vCPUs, summing to 4.2 min.", "HSEsol relaxation in a fixed cell for the elastic constants, 5 runs (2 atoms, 847 k-points, spin-polarised): from 5.6 min (1 step) to 7.5 min (2 steps) on 16 vCPUs, summing to 31 min.", "r²SCAN single point for the elastic constants, 7 runs (2 atoms, spin-polarised): from 15 s to 46 s (both of those: 847 k-points) on 4 vCPUs (AMD EPYC), summing to 3.1 min.", "r²SCAN single point for the elastic constants, 3 runs (2 atoms, 7,935 k-points, spin-polarised): 50 to 63 s each on 4 vCPUs (AMD EPYC), summing to 2.7 min.", "r²SCAN single point for the elastic constants, 2 runs (2 atoms, 7,935 k-points, spin-polarised): 85 to 92 s each on 16 vCPUs (Intel Xeon).", "HSEsol single point for the elastic constants, 2 runs (2 atoms, 1,176 k-points, spin-polarised): 5.5 to 9.8 min each on 16 vCPUs.", "HSEsol single point for the elastic constants, unfinished (2 atoms, 1,176 k-points, spin-polarised): 5.0 h on 16 vCPUs (AMD EPYC).", "Together these used 95 vCPU-hours."]}}